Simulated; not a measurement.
{"series": "Ions by the loss of CO from Fe(CO)3X2, in the gas", "what_changes": "the ligand X", "about": "These values are gathered from the members' own records, and the series may have further members that aren't given here. A pair of members is compared in the methods that have both. The methods disagree on it if two put it in opposite orders, each by more than any stated margin, and it's otherwise too close to tell if one is within that margin. Signs are counted likewise. A percentage is null where the mean size is within the margin. Agreement between methods doesn't show that they're right.", "quantities": [{"quantity": "the threshold at 0 K of dissociative ionisation, in eV", "methods_and_checks": ["A threshold is the least energy that an electron has to bring for the parts at rest, with no barrier or resonance calculated, and a negative one means that the step gives out energy. Single points in PySCF, in a triple-zeta basis with diffuse functions (quadruple zeta for CCSD(T)), on ωB97X-D3(BJ) structures, with a shared spin–orbit shift and, unless the value is vertical, zero-point energy. A member may never have been made. Each ion has the lowest form that any start reached. Other isomers weren't searched for, and may lie lower. The check that follows covers only the members that are marked as within it. On 16 measured thresholds of dissociative ionisation (of halomethanes, three hydrides and three carbonyls), ωB97M-V is off by a mean of 0.25 eV (2.1%), which passes the limit of 3% that was set beforehand, as do its trends."], "members": [{"member": "e⁻ + FeF2(CO)3 → FeF2(CO)2⁺ + CO + 2 e⁻ (X = F)", "note": "The methods disagree on the spin of FeF2(CO)2⁺: the quartet is lower in r²SCAN-D4, by up to 0.17 eV. The relaxed FeF2(CO)2⁺ is taken as the sextet in every method.", "ωB97M-V": 9.48, "PBE0-D3(BJ)": 9.35, "r²SCAN-D4": 9.22, "B2GP-PLYP-D3(BJ)": 9.41}, {"member": "e⁻ + FeCl2(CO)3 → FeCl2(CO)2⁺ + CO + 2 e⁻ (X = Cl)", "note": "The methods disagree on the spin of FeCl2(CO)3: the triplet is lower in r²SCAN-D4, by up to 0.37 eV. The relaxed FeCl2(CO)3 is taken as the quintet in every method. The methods disagree on the spin of FeCl2(CO)3: the singlet is lower in r²SCAN-D4, by up to 0.57 eV. The relaxed FeCl2(CO)3 is taken as the quintet in every method. Its own record has more doubts.", "ωB97M-V": 9.33, "PBE0-D3(BJ)": 9.15, "r²SCAN-D4": 8.93, "B2GP-PLYP-D3(BJ)": 9.2}, {"member": "e⁻ + FeI2(CO)3 → FeI2(CO)2⁺ (rearranged) + CO + 2 e⁻ (X = I)", "note": "FeI2(CO)2⁺ has 1 new I–I contact at a bonding distance (3.16 Å). So this value isn't comparable with an intact ion's. The methods disagree on the spin of FeI2(CO)3: the singlet is lower in r²SCAN-D4 and B2GP-PLYP-D3(BJ), by up to 0.29 eV. The relaxed FeI2(CO)3 is taken as the triplet in every method. The quintet of FeI2(CO)3 lies too close to its triplet to be sure of its spin. Its own record has more doubts.", "ωB97M-V": 8.8, "PBE0-D3(BJ)": 8.98, "r²SCAN-D4": 9.49, "B2GP-PLYP-D3(BJ)": 8.98}], "agreement": {"margin": 0.05, "all methods": {"on_each_member's_sign": {"agree": 3, "disagree": 0}, "on_each_pair's_order": {"agree": 1, "disagree": 2}}, "PBE0-D3(BJ) against ωB97M-V": {"on_each_member's_sign": {"agree": 3, "disagree": 0}, "on_each_pair's_order": {"agree": 3, "disagree": 0}, "mean_difference": -0.0433, "mean_absolute_difference_as_percent_of_the_mean_size": 1.8, "mean_absolute_difference_in_changes_between_members_as_percent_of_their_mean_size": 52.9}, "r²SCAN-D4 against ωB97M-V": {"on_each_member's_sign": {"agree": 3, "disagree": 0}, "on_each_pair's_order": {"agree": 1, "disagree": 2}, "mean_difference": 0.01, "mean_absolute_difference_as_percent_of_the_mean_size": 4.9, "mean_absolute_difference_in_changes_between_members_as_percent_of_their_mean_size": 160.3}, "B2GP-PLYP-D3(BJ) against ωB97M-V": {"on_each_member's_sign": {"agree": 3, "disagree": 0}, "on_each_pair's_order": {"agree": 3, "disagree": 0}, "mean_difference": -0.00667, "mean_absolute_difference_as_percent_of_the_mean_size": 1.4, "mean_absolute_difference_in_changes_between_members_as_percent_of_their_mean_size": 45.6}}}, {"quantity": "the threshold at 0 K of dissociative attachment, with the electron on what remains, in eV", "methods_and_checks": ["A threshold is the least energy that an electron has to bring for the parts at rest, with no barrier or resonance calculated, and a negative one means that the step gives out energy. Single points in PySCF, in a triple-zeta basis with diffuse functions (quadruple zeta for CCSD(T)), on ωB97X-D3(BJ) structures, with a shared spin–orbit shift and, unless the value is vertical, zero-point energy. A member may never have been made. Each ion has the lowest form that any start reached. Other isomers weren't searched for, and may lie lower. Thresholds of attachment aren't checked against measurements."], "members": [{"member": "e⁻ + FeF2(CO)3 → FeF2(CO)2⁻ + CO (X = F)", "note": "The methods disagree on the spin of FeF2(CO)2⁻: the doublet is lower in r²SCAN-D4, by up to 0.08 eV. The relaxed FeF2(CO)2⁻ is taken as the quartet in every method. In ωB97M-V, FeF2(CO)2⁻ is a mixture of spins (⟨S²⟩ is 4.15, against 3.75 for a pure quartet), and no energy is corrected for that.", "ωB97M-V": -1.41, "PBE0-D3(BJ)": -1.81, "r²SCAN-D4": -2.3, "B2GP-PLYP-D3(BJ)": -1.36}, {"member": "e⁻ + FeCl2(CO)3 → FeCl2(CO)2⁻ + CO (X = Cl)", "note": "The methods disagree on the spin of FeCl2(CO)3: the triplet is lower in r²SCAN-D4, by up to 0.37 eV. The relaxed FeCl2(CO)3 is taken as the quintet in every method. The methods disagree on the spin of FeCl2(CO)3: the singlet is lower in r²SCAN-D4, by up to 0.57 eV. The relaxed FeCl2(CO)3 is taken as the quintet in every method. Its own record has more doubts.", "ωB97M-V": -2.19, "PBE0-D3(BJ)": -2.43, "r²SCAN-D4": -2.88, "B2GP-PLYP-D3(BJ)": -2.43}, {"member": "e⁻ + FeI2(CO)3 → FeI2(CO)2⁻ + CO (X = I)", "note": "The methods disagree on the spin of FeI2(CO)3: the singlet is lower in r²SCAN-D4 and B2GP-PLYP-D3(BJ), by up to 0.29 eV. The relaxed FeI2(CO)3 is taken as the triplet in every method. The quintet of FeI2(CO)3 lies too close to its triplet to be sure of its spin. Its own record has more doubts.", "ωB97M-V": -2.66, "PBE0-D3(BJ)": -2.52, "r²SCAN-D4": -2.37, "B2GP-PLYP-D3(BJ)": -2.4}], "agreement": {"margin": 0.05, "all methods": {"on_each_member's_sign": {"agree": 3, "disagree": 0}, "on_each_pair's_order": {"agree": 2, "disagree": 1}}, "PBE0-D3(BJ) against ωB97M-V": {"on_each_member's_sign": {"agree": 3, "disagree": 0}, "on_each_pair's_order": {"agree": 3, "disagree": 0}, "mean_difference": -0.167, "mean_absolute_difference_as_percent_of_the_mean_size": 12.5, "mean_absolute_difference_in_changes_between_members_as_percent_of_their_mean_size": 43.2}, "r²SCAN-D4 against ωB97M-V": {"on_each_member's_sign": {"agree": 3, "disagree": 0}, "on_each_pair's_order": {"agree": 2, "disagree": 1}, "mean_difference": -0.43, "mean_absolute_difference_as_percent_of_the_mean_size": 29.9, "mean_absolute_difference_in_changes_between_members_as_percent_of_their_mean_size": 94.4}, "B2GP-PLYP-D3(BJ) against ωB97M-V": {"on_each_member's_sign": {"agree": 3, "disagree": 0}, "on_each_pair's_order": {"agree": 2, "disagree": 0, "too_close_to_tell": 1}, "mean_difference": 0.0233, "mean_absolute_difference_as_percent_of_the_mean_size": 8.8, "mean_absolute_difference_in_changes_between_members_as_percent_of_their_mean_size": 40.0}}}]}